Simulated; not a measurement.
{"formula": "BaAuSb", "space_group": "P-6m2", "property": "Mössbauer parameters", "of": {"nucleus": "197Au"}, "method": {"name": "r²SCAN+rVV10", "program": "dft", "known_error": "Those of linear gold(I) were 11 to 38% too small, and those of square-planar gold(III) up to 1.9 mm/s off, most of all where the measured one is near zero."}, "notes": ["Spin–orbit coupling is left out, which can move the gradients at and beside Au and Sb. In our tests it moved some heavy elements' by next to nothing, and Bi's in Bi₂Se₃ by over half.", "The line was fitted to shifts from −1.47 to +2.45 mm/s, so one outside that range may be further off."], "structure": {"cell": {"a": 4.741, "c": 4.744}, "sites": [["Ba", "1a", 0, 0, 0], ["Au", "1d", "1/3", "2/3", 0.5], ["Sb", "1f", "2/3", "1/3", 0.5]], "relaxed_in": "r²SCAN+rVV10", "starting_structure": "a calculated one from the Alexandria database"}, "values": {"sites": {"Au": {"isomer_shift_mm_per_s": null, "quadrupole_splitting_mm_per_s": 4.73, "Vzz_1e21_V_per_m2": 44.6, "asymmetry": 0, "Vzz_axis": "along c"}}}, "ground_state": {"method": "r²SCAN+rVV10", "program": "dft", "energy_above_hull_meV_per_atom": 19, "magnetic_order": "none"}, "notes_on_the_results": {"notes": ["The parameters are for atoms at rest. Velocities are for the γ ray of 77.3 keV. The splitting has the sign of eQVzz, for the ground level's tabulated quadrupole moment Q of +547 mb (Stone, IAEA, INDC(NDS)-0833, 2021).", "At Au the isomer shift comes out as +3.17 mm/s.", "By Löwdin's projections in the DFT code, Au's d orbitals hold 9.69 electrons, and dxy + dx²−y² − (dxz + dyz)/2 − dz² is −0.04, with z along the axis of Vzz. These counts move charge from anions to cations, so they compare only between sites with like neighbours, and to about 0.03 electron. A positive imbalance makes Vzz more positive, but uneven p orbitals, which aren't counted, often outweigh it.", "The isomer shift is against a source in Pt, from the density at the nucleus by a straight line that is fitted to the measured shifts of 12 sites. It misses those by nearly a fifth of their range, so the shift isn't given as a value.", "The remaining notes are on the crystal's structure and ground state.", "The crystal lies 19 meV per atom above another structure of this formula, a measured one (COD 2200818) in space group P6_3/mmc."]}, "run_times": {"this_property": ["r²SCAN+rVV10 single point with electric field gradients (3 atoms, 24×24×24 k-mesh): 67 s on 4 vCPUs (Intel Xeon).", "r²SCAN+rVV10 single point with electric field gradients on a coarser k-mesh as a check (3 atoms, 17×17×17 k-mesh): 22 s on 4 vCPUs (Intel Xeon).", "r²SCAN+rVV10 single point (3 atoms, 14×14×14 k-mesh): 23 s on 4 vCPUs (Intel Xeon).", "Together these used 7.5 vCPU-minutes."]}}